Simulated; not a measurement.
{"material": "V₃Pt on GaSb(110)", "family": "metallic compounds on III–V and II–VI semiconductors", "design": {"semiconductor": "GaSb", "face": "(110)", "contact": "V3Pt"}, "name": "V₃Pt on GaSb(110)", "semiconductor": "GaSb", "semiconductor_face": "(110)", "contact": "V3Pt", "contact_structure": "relaxed from COD 1538794", "contact_space_group": "Pm-3n", "spin": "none, so any magnetic order is left out", "terminating_element": null, "segregated_element": null, "method": "Periodic cells of alternating semiconductor and contact, each with two interfaces and its own orientation of the contact, which takes the strain. The learned potential PET-MAD chose each cell's endings and arrangement. Our DFT code then relaxed all but the semiconductor's middle in r²SCAN (PAW, 480 eV). A barrier joins r²SCAN's Fermi level to the bulk's HSE06 band edges through the electrostatic potential in that middle, with spin–orbit coupling in the valence edge. It and the interface energy are means of the cell's two interfaces. The interface energy is against the bulk semiconductor and the strained contact, whose strain energy is the learned potential's, at the chemical potentials given, which are in the middle of any range that is left free, and against the pure element for any added atoms. That with no reservoir has each cell at the potentials that favour it least, of those that the two crystals allow. A relaxation has settled once its forces are under 0.12 eV/Å and the next step promises under 0.03 eV, or once they are under 0.35 eV/Å and two steps have gained under 0.03 eV.", "check_against_measurements": {"summary": "This method failed its comparison with measurements on such contacts. Against 47 published barriers of cleanly laid contacts on III–V crystals, nearly all pure metals and two on an antimony-covered face, it was 0.30 eV off (root mean square), and 0.19 eV too low on average. The difference between two contacts on one crystal was 0.22 eV off, which is worse than the 0.17 eV of predicting none, though the difference between two semiconductors under one metal did beat that. These compounds, the ordered alloys and interface energies are unchecked. So these values are this method's, and aren't known to be a real contact's.", "properties": {}}, "notes": ["with one cell, the barrier is that of the arrangement found, and another search could give a different one", "every interface is clean and at 0 K; the search lets the outer 3 to 4 Å of each crystal mix, which for a reactive metal can take up most or all of the contact, as that may be only 11 Å thick", "the search is short and can miss the lowest arrangement, and the barriers have no image lowering or band bending", "the k-mesh is shifted to leave out the zone's centre, so states at a band's very edge aren't sampled; a negative barrier means that the Fermi level lies in the band, and its size is rough", "VASP supplied the band edges' small steps from the k-mesh to the true extrema, and the spin–orbit shift"], "caution": "Some of these results are doubtful; see the notes after them.", "electron_barrier_eV": 0.2, "hole_barrier_eV": 0.34, "hse06_band_gap_eV": 0.54, "interface_energy_J_per_m2": 0.69, "interface_energy_with_no_reservoir_J_per_m2": 1.31, "values_are": "means over the cells", "cells_without_a_result": 0, "barrier_standard_error_eV": 0.14, "barrier_standard_error_is": "from the 0.14 eV by which such a contact's cells usually scatter", "chemical_potentials_against_the_elements_eV": {"Ga": -0.23, "Sb": -0.23, "V": -0.32, "Pt": -0.97}, "cells": [{"contact_face": "(110)", "contact_strains_percent": [4.7, 4.7], "area_angstrom2": 106.4, "formula": "Ga54Pt32Sb52V72", "electron_barrier_eV": 0.2, "hole_barrier_eV": 0.34, "interface_energy_J_per_m2": 0.69, "k_mesh": [4, 2, 1], "largest_force_eV_per_angstrom": 0.067, "relaxation_settled": true, "thickest_mixed_layer_angstrom": 0.3, "contact_atoms": 104, "contact_atoms_over_3.6_angstrom_from_the_semiconductors": 66, "structure_from_the_learned_potential": {"lattice_angstrom": [[8.672, 0.0, 0.0], [0.0, 12.264, 0.0], [-0.065, 6.006, 42.209]], "species": ["Pt", "Pt", "Pt", "Pt", "Pt", "Pt", "V", "V", "V", "V", "V", "V", "V", "V", "V", "V", "V", "V", "V", "V", "V", "V", "V", "V", "Pt", "Pt", "Pt", "Pt", "Pt", "Pt", "Ga", "Ga", "Ga", "Pt", "Sb", "Sb", "Ga", "Ga", "Sb", "Sb", "Sb", "Sb", "Ga", "Sb", "Ga", "Sb", "Ga", "Ga", "Ga", "Sb", "Ga", "Sb", "Sb", "Ga", "Sb", "Ga", "Sb", "Sb", "Ga", "Ga", "Sb", "Ga", "Sb", "Ga", "Sb", "Sb", "Sb", "Sb", "Ga", "Ga", "Ga", "Ga", "Sb", "Sb", "Sb", "Sb", "Ga", "Ga", "Ga", "Ga", "Sb", "Sb", "Sb", "Sb", "Ga", "Ga", "Ga", "Ga", "Sb", "Sb", "Sb", "Sb", "Ga", "Ga", "Ga", "Ga", "Sb", "Sb", "Sb", "Sb", "Ga", "Ga", "Ga", "Ga", "Sb", "Sb", "Sb", "Sb", "Ga", "Ga", "Ga", "Ga", "Ga", "Sb", "Sb", "Ga", "Sb", "Ga", "Sb", "Ga", "Ga", "Sb", "Ga", "Ga", "Sb", "Ga", "Sb", "Sb", "Sb", "Sb", "Ga", "Ga", "Sb", "Sb", "Ga", "Pt", "Ga", "Ga", "Pt", "Pt", "Pt", "Pt", "Pt", "Pt", "V", "V", "V", "V", "V", "V", "V", "V", "V", "V", "V", "V", "V", "V", "V", "V", "V", "V", "Pt", "Pt", "Pt", "Pt", "Pt", "Pt", "V", "V", "V", "V", "V", "V", "V", "V", "V", "V", "V", "V", "V", "V", "V", "V", "V", "V", "Pt", "Pt", "Pt", "Pt", "Pt", "Pt", "V", "V", "V", "V", "V", "V", "V", "V", "V", "V", "V", "V", "V", "V", "V", "V", "V", "V"], "cartesian_positions_angstrom": [[8.376, 8.805, -18.976], [6.914, 4.712, -18.96], [4.042, 8.808, -18.914], [2.57, 4.725, -18.9], [1.117, 0.608, -18.906], [5.483, 0.63, -18.895], [0.387, 6.233, -18.15], [6.235, 7.298, -18.143], [3.335, 11.386, -18.125], [3.271, 2.143, -18.114], [0.462, 3.207, -18.104], [6.182, 10.315, -18.102], [4.722, 4.731, -17.322], [6.252, 2.677, -17.318], [1.879, 8.767, -17.322], [0.33, 10.812, -17.279], [7.633, 0.63, -17.252], [3.296, 6.775, -17.253], [7.673, 5.27, -16.56], [7.655, 8.335, -16.557], [1.91, 1.126, -16.508], [4.806, 9.306, -16.481], [4.623, 0.101, -16.468], [1.899, 4.153, -16.414], [1.086, 6.663, -15.729], [2.509, 10.866, -15.721], [5.559, 6.809, -15.718], [8.438, 2.582, -15.663], [4.096, 2.601, -15.674], [6.75, 10.967, -15.615], [6.01, 4.188, -15.033], [0.735, 9.085, -14.912], [6.252, 1.362, -14.889], [3.143, 8.287, -14.76], [0.338, 12.07, -14.627], [3.486, 5.54, -14.582], [6.66, 8.66, -14.264], [2.018, 2.525, -14.24], [8.673, 4.79, -14.056], [4.521, 10.689, -14.005], [2.144, 7.886, -12.124], [6.507, 1.583, -12.106], [4.169, 6.192, -11.907], [6.45, 7.597, -11.881], [0.018, 0.137, -11.866], [2.244, 1.548, -11.794], [0.064, 6.255, -11.785], [4.425, 12.272, -11.754], [6.506, 3.094, -9.848], [8.665, 10.717, -9.815], [2.176, 9.212, -9.803], [4.333, 4.617, -9.778], [0.024, 4.6, -9.734], [6.504, 9.182, -9.752], [4.351, 10.702, -9.669], [2.194, 3.103, -9.67], [6.509, 1.561, -7.64], [2.166, 7.675, -7.62], [8.655, 12.25, -7.613], [4.342, 6.147, -7.587], [6.519, 7.663, -7.58], [0.008, 6.134, -7.571], [2.163, 1.514, -7.566], [4.353, 12.287, -7.554], [0.0, 10.731, -5.42], [0.0, 4.599, -5.42], [4.336, 10.731, -5.42], [4.336, 4.599, -5.42], [2.168, 3.066, -5.42], [2.168, 9.198, -5.42], [6.504, 3.066, -5.42], [6.504, 9.198, -5.42], [2.168, 1.533, -3.252], [2.168, 7.665, -3.252], [6.504, 1.533, -3.252], [6.504, 7.665, -3.252], [4.336, 6.132, -3.252], [4.336, 0.0, -3.252], [0.0, 6.132, -3.252], [0.0, 0.0, -3.252], [4.336, 4.599, -1.084], [4.336, 10.731, -1.084], [0.0, 4.599, -1.084], [0.0, 10.731, -1.084], [6.504, 9.198, -1.084], [6.504, 3.066, -1.084], [2.168, 9.198, -1.084], [2.168, 3.066, -1.084], [6.504, 7.665, 1.084], [6.504, 1.533, 1.084], [2.168, 7.665, 1.084], [2.168, 1.533, 1.084], [0.0, 0.0, 1.084], [0.0, 6.132, 1.084], [4.336, 0.0, 1.084], [4.336, 6.132, 1.084], [0.0, 10.731, 3.252], [0.0, 4.599, 3.252], [4.336, 10.731, 3.252], [4.336, 4.599, 3.252], [2.168, 3.066, 3.252], [2.168, 9.198, 3.252], [6.504, 3.066, 3.252], [6.504, 9.198, 3.252], [2.168, 1.533, 5.42], [2.168, 7.665, 5.42], [6.504, 1.533, 5.42], [6.504, 7.665, 5.42], [4.336, 6.132, 5.42], [4.336, 0.0, 5.42], [0.0, 6.132, 5.42], [0.0, 0.0, 5.42], [6.508, 9.252, 7.519], [0.008, 4.55, 7.532], [4.342, 10.737, 7.575], [2.173, 3.044, 7.591], [8.663, 10.734, 7.594], [2.165, 9.208, 7.618], [4.326, 4.584, 7.635], [6.504, 3.043, 7.647], [0.092, 6.189, 9.565], [6.55, 7.67, 9.617], [4.4, 0.072, 9.672], [4.309, 6.284, 9.679], [2.109, 1.423, 9.698], [8.512, 12.263, 9.75], [2.145, 7.793, 9.928], [6.486, 1.691, 9.988], [0.273, 4.748, 11.872], [4.3, 10.856, 11.924], [2.178, 2.463, 12.079], [6.248, 8.544, 12.078], [8.131, 11.108, 12.316], [4.669, 5.84, 12.419], [7.385, 1.916, 12.742], [1.84, 10.074, 12.756], [1.809, 7.488, 12.733], [4.83, 2.961, 12.783], [6.821, 4.478, 13.467], [1.016, 0.67, 13.509], [2.497, 4.644, 13.508], [4.072, 8.578, 13.53], [8.282, 8.626, 13.555], [5.356, 0.531, 13.574], [6.126, 10.29, 14.227], [0.409, 3.138, 14.296], [0.26, 6.115, 14.291], [6.208, 7.062, 14.338], [3.211, 11.382, 14.397], [3.203, 2.017, 14.42], [3.241, 6.632, 15.096], [0.347, 10.738, 15.105], [7.574, 0.472, 15.121], [4.662, 4.581, 15.137], [1.836, 8.674, 15.166], [6.132, 2.534, 15.178], [7.597, 5.122, 15.935], [1.757, 4.062, 15.945], [4.735, 9.23, 15.941], [7.557, 8.141, 15.968], [1.82, 1.03, 15.983], [4.662, 12.243, 16.008], [6.859, 10.714, 16.732], [8.305, 2.538, 16.741], [1.082, 6.626, 16.74], [5.396, 6.634, 16.753], [2.519, 10.718, 16.778], [3.967, 2.559, 16.806], [0.338, 12.247, 17.523], [3.252, 8.168, 17.527], [6.135, 4.085, 17.542], [0.346, 9.186, 17.522], [3.241, 5.111, 17.541], [6.136, 1.005, 17.551], [6.13, 8.673, 18.383], [0.346, 4.586, 18.38], [3.238, 0.498, 18.404], [7.577, 6.631, 18.375], [1.79, 2.548, 18.4], [4.687, 10.713, 18.391], [7.561, 11.216, 19.224], [1.784, 7.139, 19.228], [4.682, 3.059, 19.26], [1.802, 10.211, 19.25], [4.697, 6.131, 19.246], [7.595, 2.043, 19.234], [8.3, 8.669, 20.018], [2.521, 4.599, 20.023], [5.406, 0.498, 20.029], [3.957, 8.671, 20.027], [6.86, 4.597, 20.024], [1.073, 0.494, 20.021], [6.129, 10.208, 20.786], [0.357, 6.128, 20.802], [3.249, 2.042, 20.809], [6.123, 7.138, 20.82], [0.352, 3.054, 20.786], [3.229, 11.221, 20.823], [3.237, 6.636, 21.667], [6.131, 2.548, 21.646], [0.346, 10.713, 21.647], [4.686, 4.592, 21.661], [7.574, 0.498, 21.634], [1.791, 8.672, 21.674], [4.672, 9.183, 22.516], [7.569, 5.104, 22.513], [1.811, 1.015, 22.512], [7.585, 8.17, 22.509], [1.802, 4.081, 22.507], [4.681, 12.25, 22.527]]}, "structure_relaxed_in_r2scan": {"lattice_angstrom": [[8.672, 0.0, 0.0], [0.0, 12.264, 0.0], [-0.065, 6.008, 42.198]], "species": ["Pt", "Pt", "Pt", "Pt", "Pt", "Pt", "V", "V", "V", "V", "V", "V", "V", "V", "V", "V", "V", "V", "V", "V", "V", "V", "V", "V", "Pt", "Pt", "Pt", "Pt", "Pt", "Pt", "Ga", "Ga", "Ga", "Pt", "Sb", "Sb", "Ga", "Ga", "Sb", "Sb", "Sb", "Sb", "Ga", "Sb", "Ga", "Sb", "Ga", "Ga", "Ga", "Sb", "Ga", "Sb", "Sb", "Ga", "Sb", "Ga", "Sb", "Sb", "Ga", "Ga", "Sb", "Ga", "Sb", "Ga", "Sb", "Sb", "Sb", "Sb", "Ga", "Ga", "Ga", "Ga", "Sb", "Sb", "Sb", "Sb", "Ga", "Ga", "Ga", "Ga", "Sb", "Sb", "Sb", "Sb", "Ga", "Ga", "Ga", "Ga", "Sb", "Sb", "Sb", "Sb", "Ga", "Ga", "Ga", "Ga", "Sb", "Sb", "Sb", "Sb", "Ga", "Ga", "Ga", "Ga", "Sb", "Sb", "Sb", "Sb", "Ga", "Ga", "Ga", "Ga", "Ga", "Sb", "Sb", "Ga", "Sb", "Ga", "Sb", "Ga", "Ga", "Sb", "Ga", "Ga", "Sb", "Ga", "Sb", "Sb", "Sb", "Sb", "Ga", "Ga", "Sb", "Sb", "Ga", "Pt", "Ga", "Ga", "Pt", "Pt", "Pt", "Pt", "Pt", "Pt", "V", "V", "V", "V", "V", "V", "V", "V", "V", "V", "V", "V", "V", "V", "V", "V", "V", "V", "Pt", "Pt", "Pt", "Pt", "Pt", "Pt", "V", "V", "V", "V", "V", "V", "V", "V", "V", "V", "V", "V", "V", "V", "V", "V", "V", "V", "Pt", "Pt", "Pt", "Pt", "Pt", "Pt", "V", "V", "V", "V", "V", "V", "V", "V", "V", "V", "V", "V", "V", "V", "V", "V", "V", "V"], "cartesian_positions_angstrom": [[8.373, 8.82, -18.963], [6.929, 4.711, -18.948], [4.049, 8.812, -18.899], [2.572, 4.714, -18.899], [1.124, 0.623, -18.907], [5.489, 0.632, -18.898], [0.389, 6.246, -18.186], [6.228, 7.277, -18.191], [3.315, 11.38, -18.145], [3.303, 2.171, -18.147], [0.437, 3.212, -18.109], [6.211, 10.333, -18.122], [4.734, 4.749, -17.297], [6.249, 2.698, -17.276], [1.867, 8.77, -17.294], [0.331, 10.802, -17.22], [7.637, 0.633, -17.19], [3.298, 6.786, -17.234], [7.689, 5.277, -16.587], [7.641, 8.333, -16.589], [1.927, 1.129, -16.557], [4.76, 9.295, -16.499], [4.659, 0.11, -16.513], [1.898, 4.174, -16.452], [1.035, 6.647, -15.775], [2.544, 10.892, -15.754], [5.58, 6.825, -15.757], [8.479, 2.599, -15.645], [4.076, 2.606, -15.717], [6.744, 10.93, -15.61], [6.035, 4.222, -14.991], [0.693, 9.064, -14.869], [6.224, 1.403, -14.866], [3.108, 8.3, -14.699], [0.357, 12.122, -14.639], [3.464, 5.532, -14.572], [6.638, 8.65, -14.262], [2.054, 2.548, -14.238], [8.621, 4.802, -14.028], [4.516, 10.714, -13.994], [2.17, 7.884, -12.099], [6.479, 1.574, -12.099], [4.174, 6.176, -11.904], [6.453, 7.603, -11.872], [0.008, 0.133, -11.886], [2.231, 1.562, -11.804], [0.077, 6.274, -11.759], [4.394, 12.267, -11.77], [6.512, 3.078, -9.85], [8.662, 10.718, -9.817], [2.167, 9.212, -9.786], [4.349, 4.606, -9.766], [0.024, 4.597, -9.729], [6.5, 9.183, -9.745], [4.34, 10.706, -9.672], [2.199, 3.1, -9.669], [6.513, 1.558, -7.634], [2.165, 7.667, -7.612], [8.654, 12.248, -7.62], [4.345, 6.145, -7.589], [6.516, 7.664, -7.576], [0.002, 6.132, -7.57], [2.161, 1.511, -7.564], [4.353, 12.287, -7.559], [0.0, 10.731, -5.42], [0.0, 4.599, -5.42], [4.336, 10.731, -5.42], [4.336, 4.599, -5.42], [2.168, 3.066, -5.42], [2.168, 9.198, -5.42], [6.504, 3.066, -5.42], [6.504, 9.198, -5.42], [2.168, 1.533, -3.252], [2.168, 7.665, -3.252], [6.504, 1.533, -3.252], [6.504, 7.665, -3.252], [4.336, 6.132, -3.252], [4.336, 0.0, -3.252], [0.0, 6.132, -3.252], [0.0, 0.0, -3.252], [4.336, 4.599, -1.084], [4.336, 10.731, -1.084], [0.0, 4.599, -1.084], [0.0, 10.731, -1.084], [6.504, 9.198, -1.084], [6.504, 3.066, -1.084], [2.168, 9.198, -1.084], [2.168, 3.066, -1.084], [6.504, 7.665, 1.084], [6.504, 1.533, 1.084], [2.168, 7.665, 1.084], [2.168, 1.533, 1.084], [0.0, 0.0, 1.084], [0.0, 6.132, 1.084], [4.336, 0.0, 1.084], [4.336, 6.132, 1.084], [0.0, 10.731, 3.252], [0.0, 4.599, 3.252], [4.336, 10.731, 3.252], [4.336, 4.599, 3.252], [2.168, 3.066, 3.252], [2.168, 9.198, 3.252], [6.504, 3.066, 3.252], [6.504, 9.198, 3.252], [2.168, 1.533, 5.42], [2.168, 7.665, 5.42], [6.504, 1.533, 5.42], [6.504, 7.665, 5.42], [4.336, 6.132, 5.42], [4.336, 0.0, 5.42], [0.0, 6.132, 5.42], [0.0, 0.0, 5.42], [6.519, 9.241, 7.524], [-0.003, 4.544, 7.529], [4.351, 10.732, 7.567], [2.166, 3.038, 7.591], [8.674, 10.732, 7.6], [2.173, 9.206, 7.626], [4.329, 4.57, 7.631], [6.502, 3.03, 7.644], [0.072, 6.166, 9.571], [6.543, 7.663, 9.625], [4.402, 0.08, 9.649], [4.314, 6.239, 9.702], [2.104, 1.423, 9.697], [8.504, 12.242, 9.777], [2.144, 7.747, 9.89], [6.493, 1.701, 9.994], [0.288, 4.801, 11.888], [4.27, 10.891, 11.908], [2.133, 2.444, 12.086], [6.266, 8.561, 12.069], [8.046, 11.138, 12.353], [4.691, 5.88, 12.437], [7.389, 1.96, 12.711], [1.786, 10.141, 12.757], [1.769, 7.554, 12.668], [4.798, 2.959, 12.757], [6.851, 4.535, 13.519], [1.085, 0.648, 13.571], [2.513, 4.59, 13.501], [4.092, 8.633, 13.499], [8.247, 8.581, 13.589], [5.334, 0.508, 13.595], [6.148, 10.286, 14.278], [0.398, 3.098, 14.327], [0.308, 6.13, 14.323], [6.179, 7.112, 14.387], [3.251, 11.346, 14.42], [3.205, 1.995, 14.452], [3.225, 6.65, 15.027], [0.34, 10.723, 15.105], [7.576, 0.468, 15.054], [4.663, 4.588, 15.105], [1.854, 8.698, 15.127], [6.129, 2.524, 15.131], [7.594, 5.14, 15.95], [1.784, 4.073, 15.946], [4.726, 9.235, 15.936], [7.576, 8.178, 16.005], [1.799, 1.009, 16.022], [4.687, 12.274, 16.046], [6.853, 10.729, 16.741], [8.305, 2.555, 16.731], [1.096, 6.642, 16.732], [5.395, 6.657, 16.748], [2.525, 10.737, 16.769], [3.964, 2.552, 16.794], [0.317, 12.25, 17.535], [3.247, 8.166, 17.528], [6.108, 4.084, 17.531], [0.382, 9.215, 17.528], [3.284, 5.138, 17.535], [6.166, 1.034, 17.53], [6.139, 8.685, 18.376], [0.346, 4.59, 18.369], [3.236, 0.516, 18.402], [7.586, 6.646, 18.371], [1.799, 2.566, 18.392], [4.686, 10.721, 18.398], [7.555, 11.229, 19.221], [1.78, 7.139, 19.214], [4.684, 3.061, 19.24], [1.816, 10.229, 19.234], [4.704, 6.139, 19.234], [7.61, 2.055, 19.228], [8.306, 8.677, 20.02], [2.523, 4.605, 20.012], [5.407, 0.51, 20.02], [3.963, 8.676, 20.02], [6.858, 4.607, 20.017], [1.079, 0.515, 20.016], [6.142, 10.224, 20.791], [0.369, 6.141, 20.797], [3.271, 2.055, 20.817], [6.119, 7.144, 20.814], [0.345, 3.064, 20.792], [3.218, 11.221, 20.818], [3.244, 6.638, 21.654], [6.133, 2.561, 21.642], [0.359, 10.717, 21.634], [4.688, 4.596, 21.663], [7.576, 0.513, 21.634], [1.803, 8.675, 21.663], [4.709, 9.222, 22.507], [7.601, 5.126, 22.505], [1.838, 1.039, 22.498], [7.569, 8.151, 22.504], [1.787, 4.068, 22.501], [4.667, 12.234, 22.503]]}}], "notes_on_the_results": {"notes": ["at electron barriers under 0.20 eV the Fermi level is inside r²SCAN's own conduction band, whose electrons may hold the barrier up", "the search could add or remove atoms at the chemical potentials given, as if from a reservoir, and the interface energy includes what that gained; had the two crystals been their only source, with pure elements left over, the same cells would give 1.31 J/m², or less if those elements reacted in turn", "the calculated gap is 0.2 to 0.4 eV narrower than the measured one"]}, "run_times": ["structure search with the learned potential PET-MAD (210 atoms): 1,351 s on 16 vCPUs (AMD EPYC).", "r²SCAN relaxation in our DFT code (210 atoms): 242 s on 60 vCPUs (AMD EPYC).", "r²SCAN single point in our DFT code (210 atoms): 571 s on 60 vCPUs (AMD EPYC)."]}